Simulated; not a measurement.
{"formula": "TiCu2Ga3", "space_group": "Cmmm", "property": "orbital make-up of the electronic states", "method": {"name": "r²SCAN, with Löwdin's projections of the states", "program": "our DFT code", "known_error": "In our tests on 61 crystals, our DFT code and VASP agreed within 0.05 eV on a centre and 1 point on a share nine times in ten, but another choice of orbitals often changes a share by 10 to 60% of itself, and typically moves a centre by 0.1 eV, or by 0.3 for an early metal's d and 0.7 for a metal's p."}, "notes": ["Our DFT code projects the states on free atoms' orbitals, made orthogonal by Löwdin's method, and our own script averages over energy, so counts and shares are approximate.", "A shell's centre is the mean energy of the middle 80% of its filled states, over all its element's atoms, and its marks are the means around their 10% and 90% points. Its count includes its share of the bonds, so a formally empty shell has one too.", "Energies are from the Fermi level, and states are counted down to −12 eV, or −17 for Ti 3d, Ga 4s and Ga 4p. A shell may have gaps between its marks, so its centre is a mean and needn't be a level. Weight in a distant band can pull a mark far out, and the centre too.", "Densities of states are of both spins, and are converged to about 5%, except beside narrow peaks and in dips. Those at the Fermi level are averaged over about 0.1 eV, so beside a steep edge they take in its tail.", "The rest of the states lies in shells that aren't named, such as most elements' outer s, or in no orbital, as between the atoms. Most metals' empty p shells aren't projected on, so their neighbours' counts and shares take in part of that weight."], "values": {"filled_shells": {"Ti 3d": {"electrons_per_atom": 3.1, "centre_eV": -1.72, "lower_mark_eV": -5.2, "upper_mark_eV": -0.2}, "Cu 3d": {"electrons_per_atom": 9.7, "centre_eV": -3.46, "lower_mark_eV": -4.5, "upper_mark_eV": -2.4}, "Ga 4s": {"electrons_per_atom": 1.1, "centre_eV": -6.93, "lower_mark_eV": -10.4, "upper_mark_eV": -2.0}, "Ga 4p": {"electrons_per_atom": 2.4, "centre_eV": -4.0, "lower_mark_eV": -8.6, "upper_mark_eV": -0.9}}, "states_at_the_fermi_level_per_eV_per_atom": 0.38, "mean_states_per_eV_per_atom_in_ranges_from_the_fermi_level": {"−1.5 to 0 eV": 0.48, "−0.3 to 0 eV": 0.44, "0 to 0.3 eV": 0.41, "0 to 1.5 eV": 0.35}, "shares_at_the_fermi_level_percent": {"Ti 3d": 49, "Ga 4p": 29, "Cu 3d": 11, "Ga 4s": 4, "the rest": 6}, "states_at_the_fermi_level_per_eV_per_atom_of_its_element": {"Ti 3d": 1.11, "Cu 3d": 0.12, "Ga 4s": 0.034, "Ga 4p": 0.22}}, "structure": {"cell": {"a": 3.811, "b": 11.663, "c": 3.783}, "sites": [["Ti", "2a", 0, 0, 0], ["Cu", "4i", 0, 0.3205, 0], ["Ga", "2c", 0.5, 0, 0.5], ["Ga", "4j", 0, 0.1675, 0.5]], "relaxed_in": "r²SCAN", "starting_structure": "a calculated one from the Alexandria database"}, "ground_state": {"method": "r²SCAN", "program": "our DFT code", "energy_above_hull_meV_per_atom": 66, "magnetic_order": "none"}, "notes_on_the_results": {"notes": ["Within 1.5 eV of the Fermi level the density of states, per eV and atom and averaged over about 0.1 eV, is highest (0.62) at −1.10 eV. Within 1.5 eV of the Fermi level it is lowest (0.30) at +1.00 eV."]}, "run_times": {"this_property": ["Our DFT code, r²SCAN single point with density of states (6 atoms, 900 k-points, 5,508-point k-mesh for the density of states): 26 s on 16 vCPUs (AMD EPYC)."]}}